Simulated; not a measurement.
{"formula": "CrSnO2", "space_group": "P6_3/mmc", "property": "lattice thermal conductivity", "of": {"temperature_K": 600}, "method": {"name": "the phonons' Boltzmann equation with three-phonon, four-phonon and isotope scattering but none by electrons or spins, and wave-like tunnelling between branches, on forces from r²SCAN+U", "program": "The DFT code, phono3py 4.13 and FourPhonon 1.3, with our own scripts for the force constants", "known_error": "In our test on six metals, against the lattice's part in published calculations that have the electrons' scattering, three came within 15% and three were about 2 to 4 times too high, and four carbides and nitrides that we checked for their high values were 4 to 9 times too high."}, "notes": ["The conductivity is a mean over directions, for the perfect lattice as it is at 0 K, whether or not that survives to this temperature.", "The force constants were fitted to the forces in 78 randomly displaced supercells, without the long-range forces of Born charges, which need a gap.", "The forces are those of the ferromagnetic state that was calculated, at 0 K. Heat that the spins carry is left out, and so is their scattering of phonons. That scattering would lower the lattice's part, above all where the spins are disordered.", "The strongest bonds set the cubic forces' share, which says little of a loosely held atom.", "The carriers' medians are weighted by the heat that each mode carries, and that of the free path needn't be the product of the other two. These medians follow whichever modes still carry the heat, so more scattering can raise them.", "The carriers' speed along a direction is only its part that way, and the figures that name no direction are of the mean.", "Branches are counted from the lowest at each wavevector.", "The phonons' mesh has 1,445 wavevectors, and a listed mode's share of the heat is that of all its equivalent wavevectors together. The modes nearest Γ also stand for the longer waves that the mesh misses, so their shares, and those of the lowest frequencies, depend on the mesh. The four-phonon rates are sampled at random, so the lifetime and share of a mode that is scattered mostly that way can be far off.", "Tunnelling between branches is in the conductivity, and is left out of the shares of the heat and of the medians.", "The grains' walls are taken to scatter every phonon. The values by axis within one grain include tunnelling.", "The crystal is taken as perfectly ordered, and any mixing of its elements on one kind of site, as in a solid solution, would usually lower the conductivity, and greatly if their masses differ widely.", "The heat capacity and the diffusivity too are the vibrations' alone.", "The supercells' electrons are smeared by 0.2 eV, which weakens any anomaly that comes from the Fermi surface.", "Wavevectors q are in the reciprocal axes of the conventional cell.", "The values leave out spin–orbit coupling.", "The remaining notes are on the crystal's structure and ground state.", "r²SCAN+U can choose the wrong magnetic order, or give one to a crystal that really has none."], "caution": "Some of these results are doubtful; see the notes after them.", "structure": {"cell": {"a": 3.062, "c": 13.098}, "sites": [["Cr", "2a", 0, 0, 0], ["Sn", "2c", "1/3", "2/3", 0.25], ["O", "4f", "1/3", "2/3", 0.075]], "relaxed_in": "r²SCAN+U (U = 1 eV on Cr)", "starting_structure": "a calculated one from the Alexandria database"}, "values": {"conductivity_W_per_m_K": 11, "conductivity_by_axis_W_per_m_K": {"a": 14, "b": 14, "c": 6.1}, "isotopically_pure_conductivity_W_per_m_K": 11, "conductivity_in_100_nm_grains_W_per_m_K": 8.6, "conductivity_by_axis_within_one_100_nm_grain_W_per_m_K": {"a": 11, "b": 11, "c": 3.0}, "frequency_below_which_heat_is_carried_in_100_nm_grains_cm-1": {"50%": 179, "90%": 311}, "percent_of_heat_by_the_lowest_three_branches_in_100_nm_grains": 18, "lattice_thermal_diffusivity_mm2_per_s": 3.8, "isochoric_heat_capacity_MJ_per_m3_K": 2.93, "heat_carriers": {"median_free_path_nm": 14, "median_speed_km_per_s": 4.4, "median_lifetime_ps": 3.0, "percent_of_heat_capacity_that_carries_half_the_heat": 3.6}, "heat_carriers_along_the_best_direction": {"median_speed_km_per_s": 3.5, "median_lifetime_ps": 2.7, "percent_of_heat_capacity_that_carries_half_the_heat": 2.7}, "heat_carriers_along_the_worst_direction": {"median_speed_km_per_s": 4.2, "median_lifetime_ps": 34, "percent_of_heat_capacity_that_carries_half_the_heat": 0.09}, "frequency_below_which_heat_is_carried_cm-1": {"50%": 129, "90%": 300}, "percent_of_heat_by_frequency_cm-1": {"0 to 50": 23, "50 to 100": 20, "100 to 150": 11, "150 to 200": 8, "200 to 250": 17, "250 to 300": 11, "300 to 350": 6, "over 350": 4}, "percent_of_heat_by_branch": {"1": 7, "2": 12, "3": 9, "4": 4, "5": 4, "6": 4, "7 to 24": 60}, "modes_that_carry_the_most_heat": [{"branch": 2, "at": "q = (1/17, 0, 1/5)", "equivalent_wavevectors": 12, "frequency_cm-1": 36, "speed_km_per_s": 4.7, "lifetime_ps": 46, "percent_of_heat": 4.7}, {"branch": 2, "at": "q = (1/17, 1/17, 1/5)", "equivalent_wavevectors": 12, "frequency_cm-1": 44, "speed_km_per_s": 4.7, "lifetime_ps": 24, "percent_of_heat": 2.0}, {"branch": 3, "at": "q = (0, 0, 1/5)", "equivalent_wavevectors": 2, "frequency_cm-1": 37, "speed_km_per_s": 7.2, "lifetime_ps": 53, "percent_of_heat": 1.8}, {"branch": 1, "at": "q = (1/17, 0, 1/5)", "equivalent_wavevectors": 12, "frequency_cm-1": 28, "speed_km_per_s": 2.7, "lifetime_ps": 49, "percent_of_heat": 1.7}, {"branch": 3, "at": "q = (1/17, 0, 0)", "equivalent_wavevectors": 6, "frequency_cm-1": 44, "speed_km_per_s": 5.2, "lifetime_ps": 18, "percent_of_heat": 1.4}, {"branch": 1, "at": "q = (1/17, 0, 0)", "equivalent_wavevectors": 6, "frequency_cm-1": 17, "speed_km_per_s": 2.3, "lifetime_ps": 87, "percent_of_heat": 1.4}, {"branch": 2, "at": "q = (1/17, 0, 0)", "equivalent_wavevectors": 6, "frequency_cm-1": 26, "speed_km_per_s": 3.0, "lifetime_ps": 52, "percent_of_heat": 1.4}, {"branch": 4, "at": "q = (1/17, 0, 1/5)", "equivalent_wavevectors": 12, "frequency_cm-1": 48, "speed_km_per_s": 4.6, "lifetime_ps": 12, "percent_of_heat": 1.2}], "heat_capacity_weighted_anharmonic_linewidth_percent_of_frequency": 4.5, "that_linewidth_without_four_phonon_scattering_percent": 2.9, "cubic_forces_at_classical_thermal_displacements_percent_of_harmonic": 22, "four_phonon_percent_of_heat_carrying_phonons_scattering": 20, "tunnelling_percent_of_conductivity": 2}, "ground_state": {"method": "r²SCAN+U", "program": "dft", "energy_above_hull_meV_per_atom": 96, "magnetic_order": "ferromagnetic", "kind_of_order_is_decided_in_this_method": false}, "notes_on_the_results": {"notes": ["In r²SCAN+U the crystal has no gap, or one of under 0.1 eV. Heat that electrons carry, which is most of a good metal's, is left out, and so is their scattering of phonons. In our test, InAs, InSb and black phosphorus, whose calculated gaps are under 0.1 eV, came within 13% of their measured conductivities. Cu, TiC and θ-TaN came within 15% of the lattice's part in published calculations that have that scattering, but W was 4 times as high. Al was about 2 to 3.5 times as high as published even without it. TiN, HfN, TaC and NbC, which were checked for their high values, were 4 to 9 times as high as published lattice parts.", "The conductivity would be 33% higher without four-phonon scattering, and 2% lower in the relaxation-time approximation.", "Our own correction for the longest sound waves, which phono3py's mesh samples poorly, gives 6% of the conductivity.", "By the fitted force constants, the lowest optical mode at Γ is 42 cm⁻¹, moving the atoms mostly perpendicular to c, with 100% of its kinetic energy on Sn; and the lowest mode of the waves that double the cell, at A, is 28 cm⁻¹, moving the atoms mostly perpendicular to c, with 68% of its kinetic energy on Sn, 20% on Cr and 12% on O. Under 40 cm⁻¹ the fit can be off by tens of cm⁻¹, and can hide a weak instability. A mode can be low because its atoms are heavy, so these shares needn't show which atom is held most loosely.", "At 600 K its phonons are strongly damped. Heat then also shifts their frequencies, which is left out, and can change the value by a third or more.", "A separate calculation of its harmonic spectrum, by frozen waves, found no imaginary mode at its own wavevectors.", "The remaining notes are on the crystal's structure and ground state.", "The magnetic order is undecided, since the lowest states are too close to rank with confidence.", "The crystal comes out as a metal with its U, which suits insulators: a U favours moments, and an order of charges or orbitals that would open a gap can be missed."]}, "run_times": {"this_property": ["Drawing of randomly displaced supercells: 1 s on 4 vCPUs (AMD EPYC).", "r²SCAN+U single point, 82 runs (spin-polarised): from 22 s (24 atoms, 50 k-points) to 2.9 min (40 atoms, 105 k-points) on 16 vCPUs (AMD EPYC), summing to 2.3 h.", "phono3py and FourPhonon, phonon Boltzmann transport with three-phonon scattering and randomly sampled four-phonon processes, after a fit of force constants to given forces (8 atoms, 1,445 three-phonon q-points): 2.4 min on 16 vCPUs (Intel Xeon).", "Together these used 37 vCPU-hours."]}}